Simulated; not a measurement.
{"formula": "In3SiF7", "space_group": "Cm", "property": "piezoelectric response", "method": {"name": "r²SCAN+rVV10, from the Berry phases and stresses of strained cells, the Born charges and the vibrations at Γ, at 0 K, with the response to a field in r²SCAN", "program": "dft", "known_error": "In our tests of r²SCAN on three crystals like wurtzite, d₃₃ was 2 to 20% from the measured one, and a soft crystal's coefficients, or those whose electrons' and atoms' parts largely cancel, can be much further off."}, "notes": ["The remaining notes are on the crystal's structure and ground state.", "The gap of a halide in r²SCAN+rVV10 is typically 25 to 35% too narrow, by our tests."], "structure": {"cell": {"a": 7.763, "b": 7.684, "c": 6.874, "beta": 116.73}, "sites": [["In", "2a", 0, 0, 0], ["In", "4b", 0.0281, 0.2422, 0.5516], ["Si", "2a", 0.5291, 0, 0.1073], ["F", "2a", 0.0543, 0, 0.3566], ["F", "2a", 0.3946, 0, 0.2496], ["F", "2a", 0.6687, 0, 0.9796], ["F", "4b", 0.1719, 0.3427, 0.2835], ["F", "4b", 0.3864, 0.1563, 0.9444]], "relaxed_in": "r²SCAN+rVV10", "starting_structure": "a calculated one from the Alexandria database"}, "values": {"largest_longitudinal_e_C_per_m2": null, "largest_longitudinal_d_pC_per_N": null, "largest_shear_d_pC_per_N": null, "size_of_hydrostatic_d_pC_per_N": null, "largest_longitudinal_g_mV_m_per_N": null, "largest_thickness_coupling_k2_percent": null, "largest_shear_thickness_coupling_k2_percent": null, "largest_clamped_film_e31f_C_per_m2": null, "largest_harvesting_figure_GPa": null, "e_C_per_m2": null, "d_pC_per_N": null}, "ground_state": {"method": "r²SCAN+rVV10", "program": "dft", "energy_above_hull_meV_per_atom": 32, "magnetic_order": "none"}, "notes_on_the_results": {"notes": ["No reliable coefficients were found. A vibration at Γ is imaginary, at 56i cm⁻¹, so in r²SCAN+rVV10 the crystal would distort, unless zero-point motion or heat holds it. The response to a strain is given only at a minimum. That vibration's kinetic energy is 90% F and 10% In. Moving the atoms along the vibration at 56i cm⁻¹ would lower the space group to P1."]}, "run_times": {"this_property": ["r²SCAN+rVV10 finite-difference Γ-point phonons with their ground state (11 atoms, 100 k-points): 99 s on 16 vCPUs (AMD EPYC).", "r²SCAN DFPT permittivity and Born charges with their ground state (11 atoms, 100 k-points, further k-points of its own for the field's response): 39 s on 16 vCPUs (AMD EPYC).", "Together these used 37 vCPU-minutes."]}}